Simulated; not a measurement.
{"layers_of": "N", "formula": "N", "series": "Only the coverage changes.", "face": "NiSi(010)", "about": "Part of a network of reactions for the thermal atomic layer deposition of NiSi on itself. The slab was cut from the crystal at rev-vdW-DF2's lattice (a = 5.156, b = 3.364, c = 5.600 Å), and is 6.7 Å thick, with its lowest 40% of atoms held and Ni and Si outermost. In rev-vdW-DF2 its surface energy is 16% above that of the lowest face that was tried, (111), at chemical potentials midway between those of the film's equilibria with its two neighbouring solids. In rev-vdW-DF2's tests of this slab with Cl, CO and an adatom, a finer k-mesh than the energies' moved an energy of adsorption by up to 0.01 eV (0.9%), a wider cell (where the site was the same) by 0.05 eV (3.9%), and more held layers by 0.03 eV (2.3%), where the percentages are of those energies' mean size. Large adsorbates in the wide cell also shift the top atoms sideways, by up to 0.5 Å, which those tests don't cover. ", "method": "Plane-wave PAW DFT in our DFT code. rev-vdW-DF2 made the structures and vibrations, from starts that learned potentials proposed, and r²SCAN+rVV10, optB88-vdW and RPBE are single points on those structures. optB88-vdW is close kin to rev-vdW-DF2, so their agreement shows little. RPBE has no dispersion, so it binds large fragments too weakly, to the slab and to each other. A star marks what is adsorbed. Energies are electronic, with no zero-point energy unless they say so. PET-MAD ran with D3 dispersion. The slab is Ni40Si40, with its lowest 32 atoms held, in a cell of 1.16 nm² by 22.5 Å, with a dipole correction. Its k-mesh is 2×2 shifted for structures and 3×3 shifted for energies, which are extrapolated from a Gaussian smearing of 0.2 eV. Each energy had a search for lower electronic states. rev-vdW-DF2's also tested for a magnet, and the other methods have spin only where it found one. Each layer is the lowest that was found with every copy whole and touching the slab, and with no atom of the slab over about 1.8 Å from its site. It has to repeat with the cell, so an order that doesn't fit is missed. Copies may not come within bonding distance, of about 1.25 single bonds, except by metal, Si or B atoms, or as bare P. Nothing here tests a layer against breaking up, or against a compound of the film.", "known_errors": ["Against 9 binding energies of H, O and small molecules on Ru, Rh and Ir, derived from measurements, the mean absolute error was 0.33 eV (29% of the mean size) in rev-vdW-DF2, 0.49 (43%) in r²SCAN+rVV10, 0.33 (29%) in optB88-vdW and 0.29 (25%) in RPBE. In rev-vdW-DF2, all of them were too strong. RPBE's error is mostly that of NH₃ and two alkanes, which it binds too weakly or not at all. In rev-vdW-DF2, 7 differences between them of over 0.2 eV (0.61 on average) were 25% off, and 100% had the right sign. So rev-vdW-DF2 missed our pass mark (0.2 eV and 25%, with differences under 50% off and 85% right in sign). Trends between faces are barely tested. No measured case had a halogen, a precursor or a large ligand, or was on Mo or a compound.", "Against the 7 densest layers seen in vacuum on Ru and Rh, the mean absolute error was 0.10 of a layer (17% of the mean size) in rev-vdW-DF2, 0.14 (23%) in r²SCAN+rVV10, 0.10 (17%) in optB88-vdW and 0.08 (14%) in RPBE. Ours end where one more molecule binds by under 30 kT, partly at assumed temperatures, and Cl's and Br's were 56% and 31% too dense in rev-vdW-DF2, though slow sticking may limit the measured ones. Against 2 measured falls of binding with coverage on Ru, the mean absolute error was 0.18 eV (41% of the mean size) in rev-vdW-DF2, 0.15 (34%) in r²SCAN+rVV10, 0.18 (40%) in optB88-vdW and 0.07 (16%) in RPBE. So rev-vdW-DF2 met our pass mark (20% in the layers, and 0.2 eV and 50% in the falls). No measured case was of a large ligand, or on Mo or a compound.", "For 42 random fragments and faces, a search twice as long from another seed differed by 0.010 eV a copy on average over 216 counts (4% of their mean change with coverage), and 0.24 at worst, where no atom of the slab had moved by over 0.8 Å. Where one had, it was 0.037 eV a copy on average over 69 counts (11% of their mean change with coverage), and 0.23 at worst.", "In 54 random cases with no spin in the narrower cells, VASP's r²SCAN+rVV10 gave the changes in a copy's mean energy with coverage within 0.011 eV of this program's on average (2.4% of their mean size), and 0.05 eV at worst."], "search": "At each count the learned potential PET-MAD began 64 to 96 relaxations, of ordered and random arrangements and of changes to the lowest. Another learned potential also ranked the lowest, with short anneals. DFT relaxed up to 4 of each count, and a lower one may exist.", "reaction": "½ N2(g) → N*", "how_to_read": "A further copy's energy is the mean for those added since the row before. Structures have z from the clean slab's highest atom. Only the last listed copy vibrates, with everything else still, and it needn't be a typical one.", "clean_face_in_rev-vdW-DF2": {"sides_Å": [[11.2, 0.0], [-5.6, 10.31]], "repeats_of_its_smallest_cell": 4, "work_function_eV": 5.01, "highest_atoms_Å": "Si 0.46 4.22 -1.63; Si 6.07 4.22 -1.63; Si 0.46 9.38 -1.63; Si 6.07 9.37 -1.63; Si 2.33 1.64 -1.63; Si 7.93 1.64 -1.63; Si 2.33 6.80 -1.62; Si -3.27 6.80 -1.63; Ni 4.52 2.54 -1.64; Ni -1.08 2.54 -1.64; Ni 4.52 7.70 -1.64; Ni -1.08 7.70 -1.64; Ni 3.88 5.13 -1.64; Ni -1.72 5.12 -1.64; Ni 3.88 10.28 -1.64; Ni -1.72 10.28 -1.65; Si 5.20 0.91 -0.01; Si -0.39 0.91 -0.01; Si 5.21 6.07 -0.01; Si -0.39 6.07 -0.01; Si 3.19 3.49 0.00; Si 8.79 3.49 0.00; Si 3.19 8.65 0.00; Si -2.41 8.65 0.00; Ni 1.06 2.65 -0.09; Ni 6.66 2.65 -0.09; Ni 1.06 7.81 -0.09; Ni 6.66 7.81 -0.09; Ni 1.74 0.07 -0.09; Ni 7.34 0.07 -0.09; Ni 1.74 5.23 -0.09; Ni 7.34 5.23 -0.09"}, "layers": [{"copies": 1, "per_nm²": 0.9, "each_further_copy_eV": {"rev-vdW-DF2": -1.04, "r²SCAN+rVV10": -1.2, "optB88-vdW": -1.06, "RPBE": -0.59, "range": "0.61 eV, 63% of their mean size (0.16 eV without RPBE)", "signs": "agree"}, "in_rev-vdW-DF2": {"copies_by_their_bonds": {"N to 2 Ni and 2 Si": 1}, "bonds_to_the_slab_Å": {"N–Ni": "2.00 to 2.25", "N–Si": "1.74 to 1.77"}, "mean_bader_charge_e": -1.89, "work_function_eV": 5.0, "largest_move_of_a_slab_atom_Å": 0.24, "the_last_copy's_wavenumbers_cm-1": "317 458 729", "structure_Å": "N 4.69 7.65 0.51"}}, {"copies": 4, "per_nm²": 3.5, "each_further_copy_eV": {"rev-vdW-DF2": -1.05, "r²SCAN+rVV10": -1.26, "optB88-vdW": -1.09, "RPBE": -0.58, "range": "0.68 eV, 68% of their mean size (0.21 eV without RPBE)", "signs": "agree"}, "mean_of_all_copies_eV": {"rev-vdW-DF2": -1.05, "r²SCAN+rVV10": -1.25, "optB88-vdW": -1.08, "RPBE": -0.58}, "in_rev-vdW-DF2": {"copies_by_their_bonds": {"N to 2 Ni and 2 Si": 3, "N to 1 Ni and 2 Si": 1}, "bonds_to_the_slab_Å": {"N–Ni": "1.97 to 2.24", "N–Si": "1.72 to 1.77"}, "to_the_nearest_other_copy_Å": "2.84 to 2.91", "mean_bader_charge_e": -1.94, "work_function_eV": 4.91, "largest_move_of_a_slab_atom_Å": 0.43, "the_last_copy_is_bonded": "N to 2 Ni and 2 Si", "the_last_copy's_wavenumbers_cm-1": "304 515 831", "structure_Å": "N 3.62 10.08 0.54; N 4.75 7.47 0.60; N -1.91 5.12 0.50; N -0.84 2.42 0.54"}}, {"copies": 6, "per_nm²": 5.2, "each_further_copy_eV": {"rev-vdW-DF2": -0.97, "r²SCAN+rVV10": -1.12, "optB88-vdW": -1.01, "RPBE": -0.55, "range": "0.57 eV, 62% of their mean size (0.15 eV without RPBE)", "signs": "agree"}, "mean_of_all_copies_eV": {"rev-vdW-DF2": -1.02, "r²SCAN+rVV10": -1.2, "optB88-vdW": -1.06, "RPBE": -0.57}, "in_rev-vdW-DF2": {"copies_by_their_bonds": {"N to 2 Ni and 2 Si": 6}, "bonds_to_the_slab_Å": {"N–Ni": "1.98 to 2.29", "N–Si": "1.71 to 1.78"}, "to_the_nearest_other_copy_Å": "2.82 to 2.91", "mean_bader_charge_e": -1.94, "work_function_eV": 4.91, "largest_move_of_a_slab_atom_Å": 0.41, "the_last_copy's_wavenumbers_cm-1": "305 536 836", "structure_Å": "N 3.61 10.10 0.52; N -1.92 10.29 0.49; N 4.82 7.54 0.60; N -0.81 7.61 0.52; N -1.99 4.97 0.52; N -0.84 2.37 0.52"}}, {"copies": 8, "per_nm²": 6.9, "each_further_copy_eV": {"rev-vdW-DF2": -1.0, "r²SCAN+rVV10": -1.15, "optB88-vdW": -1.07, "RPBE": -0.55, "range": "0.60 eV, 64% of their mean size (0.15 eV without RPBE)", "signs": "agree"}, "mean_of_all_copies_eV": {"rev-vdW-DF2": -1.02, "r²SCAN+rVV10": -1.19, "optB88-vdW": -1.06, "RPBE": -0.57}, "in_rev-vdW-DF2": {"copies_by_their_bonds": {"N to 2 Ni and 2 Si": 8}, "bonds_to_the_slab_Å": {"N–Ni": "2.02 to 2.20", "N–Si": "1.72 to 1.75"}, "to_the_nearest_other_copy_Å": "2.85", "mean_bader_charge_e": -1.95, "work_function_eV": 4.92, "largest_move_of_a_slab_atom_Å": 0.38, "the_last_copy's_wavenumbers_cm-1": "315 513 805", "structure_Å": "N -0.79 2.39 0.51; N -0.79 7.55 0.51; N 4.81 7.55 0.51; N -2.01 10.12 0.51; N 3.59 10.13 0.51; N 4.81 2.39 0.51; N -2.01 4.97 0.51; N 3.59 4.97 0.51"}}, {"copies": 10, "per_nm²": 8.7, "mean_of_all_copies_eV": {"rev-vdW-DF2": -0.78, "r²SCAN+rVV10": -0.97, "optB88-vdW": -0.83, "RPBE": -0.32}, "in_rev-vdW-DF2": {"copies_by_their_bonds": {"N to 2 Ni and 2 Si": 7, "N to 1 Ni and 2 Si": 2, "N to 2 Ni and 1 Si": 1}, "bonds_to_the_slab_Å": {"N–Ni": "1.80 to 2.30", "N–Si": "1.68 to 1.80"}, "to_the_nearest_other_copy_Å": "2.79 to 2.90", "mean_bader_charge_e": -1.9, "work_function_eV": 5.09, "largest_move_of_a_slab_atom_Å": 1.04, "the_last_copy_is_bonded": "N to 2 Ni and 2 Si", "the_last_copy's_wavenumbers_cm-1": "441 613 624", "structure_Å": "N -0.77 2.31 0.52; N -0.53 7.45 0.62; N 4.72 7.34 0.56; N -1.94 10.09 0.55; N 3.62 10.04 0.53; N 4.80 2.33 0.49; N -1.95 4.92 0.58; N 3.40 4.78 0.76; N -3.30 7.67 1.18; N 6.29 4.77 0.04"}}, {"copies": 12, "per_nm²": 10.4, "mean_of_all_copies_eV": {"rev-vdW-DF2": -0.63, "r²SCAN+rVV10": -0.82, "optB88-vdW": -0.68, "RPBE": -0.15}, "in_rev-vdW-DF2": {"copies_by_their_bonds": {"N to 1 Ni and 2 Si": 7, "N to 2 Ni and 2 Si": 5}, "bonds_to_the_slab_Å": {"N–Ni": "1.82 to 2.13", "N–Si": "1.69 to 1.84"}, "to_the_nearest_other_copy_Å": "2.75 to 2.90", "mean_bader_charge_e": -1.94, "work_function_eV": 5.21, "largest_move_of_a_slab_atom_Å": 1.02, "the_last_copy_is_bonded": "N to 2 Ni and 2 Si", "the_last_copy's_wavenumbers_cm-1": "422 584 672", "structure_Å": "N -1.90 9.86 0.65; N -1.76 4.49 0.84; N 3.34 4.64 0.81; N 4.58 7.37 0.87; N 2.32 2.01 0.13; N 6.05 5.03 0.08; N -0.58 1.87 1.17; N 3.55 9.93 0.43; N 5.04 2.17 0.85; N 7.86 2.02 0.09; N -0.62 7.20 0.74; N -3.44 7.33 0.10"}}, {"copies": 14, "per_nm²": 12.1, "mean_of_all_copies_eV": {"rev-vdW-DF2": -0.53, "r²SCAN+rVV10": -0.72, "optB88-vdW": -0.59, "RPBE": -0.06}, "in_rev-vdW-DF2": {"copies_by_their_bonds": {"N to 2 Ni and 2 Si": 8, "N to 1 Ni and 2 Si": 5, "N to 2 Ni and 1 Si": 1}, "bonds_to_the_slab_Å": {"N–Ni": "1.80 to 2.29", "N–Si": "1.68 to 1.81"}, "to_the_nearest_other_copy_Å": "2.73 to 2.91", "copies_under_a_slab_atom": 3, "mean_bader_charge_e": -1.91, "work_function_eV": 5.36, "largest_move_of_a_slab_atom_Å": 1.4, "the_last_copy_is_bonded": "N to 2 Ni and 2 Si", "the_last_copy's_wavenumbers_cm-1": "428 646 700", "structure_Å": "N -0.64 2.00 0.99; N 3.53 4.63 0.54; N -2.40 9.64 0.85; N 0.46 4.76 1.70; N 3.49 9.89 0.48; N 0.42 9.58 0.18; N -2.20 4.63 0.62; N 7.92 2.22 -0.06; N 4.75 7.22 1.06; N -1.18 7.21 1.55; N 2.10 7.32 -0.05; N -3.73 7.12 0.07; N 4.67 1.85 1.00; N 2.05 2.15 -0.08"}}, {"copies": 16, "per_nm²": 13.9, "mean_of_all_copies_eV": {"rev-vdW-DF2": -0.41, "r²SCAN+rVV10": -0.6, "optB88-vdW": -0.46, "RPBE": 0.07}, "in_rev-vdW-DF2": {"copies_by_their_bonds": {"N to 2 Ni and 2 Si": 8, "N to 1 Ni and 2 Si": 6, "N to 2 Ni and 1 Si": 2}, "bonds_to_the_slab_Å": {"N–Ni": "1.78 to 2.27", "N–Si": "1.69 to 1.81"}, "to_the_nearest_other_copy_Å": "2.74 to 2.93", "copies_under_a_slab_atom": 3, "mean_bader_charge_e": -1.88, "work_function_eV": 5.51, "largest_move_of_a_slab_atom_Å": 1.46, "the_last_copy_is_bonded": "N to 2 Ni and 1 Si", "the_last_copy's_wavenumbers_cm-1": "434 536 753", "structure_Å": "N -2.21 9.67 0.53; N 4.69 1.93 1.04; N 3.48 9.94 0.59; N -1.10 7.33 1.65; N 8.02 2.40 -0.06; N -3.56 7.07 0.01; N 0.60 4.77 1.98; N 4.72 7.19 0.97; N 1.96 2.07 0.02; N -1.80 4.77 0.57; N 3.29 4.55 0.75; N -0.67 2.16 1.20; N 5.93 4.69 0.04; N 0.56 9.68 0.15; N 2.13 7.35 -0.06; N -5.06 9.80 1.52"}}, {"copies": 17, "per_nm²": 14.7, "mean_of_all_copies_eV": {"rev-vdW-DF2": -0.3, "r²SCAN+rVV10": -0.51, "optB88-vdW": -0.36, "RPBE": 0.17}, "in_rev-vdW-DF2": {"copies_by_their_bonds": {"N to 2 Ni and 2 Si": 9, "N to 1 Ni and 2 Si": 5, "N to 2 Ni and 1 Si": 3}, "bonds_to_the_slab_Å": {"N–Ni": "1.80 to 2.27", "N–Si": "1.68 to 1.82"}, "to_the_nearest_other_copy_Å": "2.46 to 2.86", "copies_under_a_slab_atom": 8, "mean_bader_charge_e": -1.84, "work_function_eV": 5.52, "moment_of_the_cell_μB": 0.47, "largest_move_of_a_slab_atom_Å": 1.45, "the_last_copy_is_bonded": "N to 2 Ni and 1 Si", "the_last_copy's_wavenumbers_cm-1": "501 534 671", "structure_Å": "N 3.28 4.56 0.77; N -5.07 9.78 1.41; N 3.48 9.84 0.50; N -3.35 7.44 -0.14; N 0.40 4.74 1.79; N 0.62 9.65 0.13; N -2.20 4.72 0.66; N -1.10 7.31 1.59; N 7.77 2.17 0.02; N 1.86 2.06 -0.07; N -2.07 9.87 0.58; N 4.71 2.03 0.20; N -0.81 2.13 1.06; N 2.14 7.27 -0.08; N 4.74 7.10 1.00; N 6.07 4.45 0.24; N 6.10 1.09 1.99"}}, {"copies": 18, "per_nm²": 15.6, "mean_of_all_copies_eV": {"rev-vdW-DF2": -0.29, "r²SCAN+rVV10": -0.48, "optB88-vdW": -0.35, "RPBE": 0.19}, "in_rev-vdW-DF2": {"copies_by_their_bonds": {"N to 2 Ni and 2 Si": 9, "N to 2 Ni and 1 Si": 4, "N to 1 Ni and 2 Si": 4, "N to 1 Ni and 3 Si": 1}, "bonds_to_the_slab_Å": {"N–Ni": "1.78 to 2.26", "N–Si": "1.69 to 1.84"}, "to_the_nearest_other_copy_Å": "2.45 to 2.84", "copies_under_a_slab_atom": 9, "mean_bader_charge_e": -1.82, "work_function_eV": 5.74, "moment_of_the_cell_μB": 0.43, "largest_move_of_a_slab_atom_Å": 1.43, "the_last_copy_is_bonded": "N to 2 Ni and 2 Si", "the_last_copy's_wavenumbers_cm-1": "275 667 833", "structure_Å": "N 0.40 4.78 1.81; N 0.57 9.77 0.13; N 2.12 7.35 -0.08; N 7.71 3.77 1.96; N 6.01 1.11 2.07; N -5.20 10.15 1.22; N 6.05 4.75 0.19; N -1.01 2.33 0.59; N 4.74 2.14 0.25; N 3.30 4.75 0.66; N 4.78 7.31 0.95; N 7.57 2.75 -0.49; N 1.92 2.22 -0.10; N 3.34 9.92 0.60; N -3.57 7.20 0.11; N -1.95 4.96 0.26; N -1.12 7.44 1.56; N -2.10 9.89 0.52"}}], "denser_layers": "With 19 copies PET-MAD's relaxations left no such layer: two copies came within bonding distance (29 starts); one of the slab's atoms left its site (3 starts). DFT didn't try that count. So the last row is where the search ended, and a real layer may saturate before or after it.", "unevenness": "In rev-vdW-DF2 these counts lie above patches of a thinner and a denser layer: 17 (0.64 eV a cell). Either the copies gather into islands, or the denser layer rebuilds the face, or the cell or the search missed a lower arrangement.", "whether_the_methods_agree_on_further_copies": {"margin_eV": 0.05, "on_each_member's_sign": {"agree": 4, "disagree": 0}, "on_each_pair's_order": {"agree": 0, "disagree": 0, "too_close_to_tell": 6}}, "doubts": ["Some of these results are doubtful; see the notes after them."], "notes_on_the_results": {"doubts": ["The layer of 18 had the program's warning on its electronic state: cancelled moments.", "With 10, 12, 14, 16, 17, 18 in the cell, atoms of the slab move by up to 1.5 Å, which the listed structures don't show. So those energies include a lifting of atoms or a rebuilding of the face, which wasn't searched for itself. They can lie several eV a cell above the lowest, so no further copy's energy is listed between such a row and the next."]}, "run_times": ["a search for a fragment's layers with the learned potential PET-MAD (100 atoms): 3,365 s on 16 vCPUs (Intel Xeon).", "anneals by molecular dynamics, and relaxations with a learned potential, and not DFT, 10 runs (81 to 98 atoms): 72 to 136 s each on one shared H100.", "relaxations with a learned potential, and not DFT, 10 runs (81 to 98 atoms): 1 s each on one shared H100.", "rev-vdW-DF2 relaxation of a slab in our DFT code, 34 runs (80 to 98 atoms): 40 to 268 s each on 16 vCPUs (AMD EPYC, Intel Xeon).", "rev-vdW-DF2 single point on a slab in our DFT code, with a search for lower electronic states, 12 runs (80 to 98 atoms): 25 to 1,829 s each on 16 vCPUs (AMD EPYC, Intel Xeon).", "r²SCAN+rVV10 single point on a slab in our DFT code, with a search for lower electronic states, 11 runs (80 to 98 atoms): 99 to 1,802 s each on 16 vCPUs (AMD EPYC, Intel Xeon).", "optB88-vdW single point on a slab in our DFT code, with a search for lower electronic states, 11 runs (80 to 98 atoms): 36 to 648 s each on 16 vCPUs (AMD EPYC, Intel Xeon).", "RPBE single point on a slab in our DFT code, with a search for lower electronic states, 11 runs (80 to 98 atoms): 28 to 712 s each on 16 vCPUs (AMD EPYC, Intel Xeon).", "rev-vdW-DF2 force constants of an adsorbate by finite differences in our DFT code, 10 runs (81 to 98 atoms): 75 to 169 s each on 16 vCPUs (AMD EPYC, Intel Xeon)."]}